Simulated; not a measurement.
{"formula": "WMoTe4", "space_group": "Cm", "property": "one free layer's structure and bands, and the energy to peel it off the crystal", "method": {"name": "r²SCAN+rVV10", "program": "dft", "known_error": "In our tests its exfoliation energies lay within the wide scatter of measurements for three crystals and 35% under the one measurement for a fourth, and of gapless layers only graphene has been compared, whose work function it put 0.3 eV too low."}, "notes": ["The layer is polar, so its work functions are for its lower face and then its upper one, by the heights in its structure.", "The layer's values leave out spin–orbit coupling.", "The shortest contact between the crystal's layers is Te–Te.", "The layer was relaxed with about 14 Å of vacuum between its images, keeping its symmetry, and wasn't tested for distortions or unstable vibrations. Its cell is converged to about 0.3% by its stress, with any steps made between relaxations in fixed cells.", "The space group and the ground state are the bulk crystal's, as are the sizes of the errors in the later notes, though their warnings about the method hold for the layer too."], "caution": "Some of these results are doubtful; see the notes after them.", "values": {"exfoliation_energy_meV_per_Å2": 20.8, "exfoliation_energy_meV_per_atom": 76, "layer_band_gap_eV": 0.0, "layer_states_at_fermi_level_per_eV_per_atom": 0.14, "layer_band_overlap_eV": 0.07, "layer_work_function_eV": [4.68, 4.67], "layer_step_in_vacuum_level_eV": 0.02, "layer_magnetic_order": "none", "layer_thickness_between_outermost_nuclei_Å": 4.12, "layer_strain_when_freed_percent": {"least": -0.4, "greatest": 0.0}, "layer_spacing_in_the_crystal_Å": 7.18, "shortest_contact_between_layers_Å": 4.05}, "structure": {"free_layer": {"layer_group_in_its_standard_setting": "pm11", "cell": {"a": 3.476, "b": 6.3, "gamma": 90.0}, "columns": ["element", "x", "y", "height_Å"], "atoms": [["W", 0.0, 0.0489, 0.095], ["Mo", 0.5, 0.6896, -0.099], ["Te", 0.0, 0.79, -2.062], ["Te", 0.5, 0.2964, -1.47], ["Te", 0.0, 0.4405, 1.47], ["Te", 0.5, 0.9505, 2.062]], "relaxed_in": "r²SCAN+rVV10"}, "bulk_crystal": {"cell": {"a": 14.735, "b": 3.489, "c": 6.302, "beta": 102.84}, "sites": [["W", "2a", 0, 0, 0], ["Mo", "2a", 0.4865, 0, 0.6348], ["Te", "2a", 0.0951, 0, 0.4416], ["Te", "2a", 0.3918, 0, 0.1917], ["Te", "2a", 0.637, 0, 0.9744], ["Te", "2a", 0.8498, 0, 0.6624]], "relaxed_in": "r²SCAN+rVV10", "starting_structure": "a calculated one from the Alexandria database"}}, "ground_state": {"method": "r²SCAN+rVV10", "program": "dft", "energy_above_hull_meV_per_atom": 9, "magnetic_order": "none"}, "notes_on_the_results": {"notes": ["The layer's bands overlap only slightly, and the method makes gaps too narrow, so the real layer may have one.", "The remaining notes are on the crystal's structure and ground state.", "The ground state's bands, in r²SCAN+rVV10, touch or overlap only slightly, and that functional can close a real gap."]}, "run_times": {"this_property": ["r²SCAN+rVV10 single point, 9 runs (6 atoms): from 18 s (144 k-points, spin-polarised, cell with vacuum) to 48 s (1,440 k-points) on 16 vCPUs (AMD EPYC), summing to 5.0 min.", "r²SCAN+rVV10 single point, 2 runs (6 atoms, 144 k-points, cell with vacuum): 27 to 32 s each on 4 vCPUs (AMD EPYC).", "r²SCAN+rVV10 relaxation in a fixed cell, 4 runs (6 atoms, 144 k-points, cell with vacuum): from 11 s (5 steps) to 18 s (4 steps) on 16 vCPUs (AMD EPYC), summing to 61 s.", "r²SCAN+rVV10 single point with band energies, 3 runs (6 atoms, 144 k-points, cell with vacuum): from 12 s (bands at 24 k-points) to 17 s (bands at 188 k-points) on 16 vCPUs (AMD EPYC), summing to 44 s.", "Together these used 1.9 vCPU-hours."]}}